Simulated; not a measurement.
{"formula": "V5Mo4Zn", "space_group": "P4/mmm", "property": "magnetic ground state among collinear orders", "method": {"name": "r²SCAN", "program": "dft", "known_error": "On metals of V to Ni other than oxides and halides in our tests, it told rightly whether a magnet has a net moment or is an antiferromagnet in 82 of 96, made strong magnets' net moments 14% too large on average, and gave moments to 13 of 22 that have no magnetic order. Its competing phases and elements may have used any of our builds. Put on one zero, their energies agreed within 0.13 meV per atom in nine of ten, but about one magnetic run in fifty ended in another state."}, "notes": ["The moments are spins alone, and a site's is that within a sphere whose radius is about 0.4 of its atom's shortest bond.", "A label such as V2 counts that element's sites, in the structure's order.", "Plain r²SCAN's moments in the antiferromagnetic metals that we tested were about right where the measured ones are large, but 1 to 2 μB too high where those are about 2 μB or less. Plain r²SCAN also gives moments, small or large, to many metals that have no magnetic order."], "caution": "Some of these results are doubtful; see the notes after them.", "values": {"magnetic_order": "antiferromagnetic", "kind_of_order_is_decided_in_this_method": true, "net_moment_μB_per_formula_unit": 0.0, "site_moments_μB": {"V2": [0.1, -0.1], "V3": [0.77, -0.77], "Mo1": [0.05, -0.05], "Mo2": [0.12, -0.12]}, "list_of_orders": [{"order": "the ground state's order (spins opposed in all of the V3–V3 pairs at 2.95 Å)", "energy_meV_per_magnetic_atom": -4.9}, {"order": "no moments", "energy_meV_per_magnetic_atom": 0}]}, "structure": {"cell": {"a": 3.081, "c": 14.977}, "sites": [["V", "1a", 0, 0, 0], ["V", "2g", 0, 0, 0.203], ["V", "2g", 0, 0, 0.4], ["Mo", "2h", 0.5, 0.5, 0.1014], ["Mo", "2h", 0.5, 0.5, 0.3055], ["Zn", "1d", 0.5, 0.5, 0.5]], "relaxed_in": "r²SCAN", "starting_structure": "a calculated one from the Alexandria database"}, "ground_state": {"method": "r²SCAN", "program": "dft", "energy_above_hull_meV_per_atom": 34}, "notes_on_the_results": {"notes": ["By their coarse meshes of k-points, the list's energies can be several meV off.", "Spins are opposed in all of the V3–V3 pairs at 2.99 Å and in none at 3.08 Å. The spins form alternating (001) layers, 3.0 to 12.0 Å apart. DFT often gives a metal weak moments that the real one lacks, so this one's may not be real.", "This is the lowest state found from 12 collinear starts. The list's distances and energies, per magnetic atom, are from rougher runs with fewer k-points, on the structure relaxed from parallel spins. With the two compared states relaxed and with the full k-points, this state lies 6.9 meV per magnetic atom below the state without moments. The atoms that count as magnetic here are 2/5 of the V."]}}